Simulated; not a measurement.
{"formula": "Na4HgAs2", "space_group": "R-3m", "property": "effective masses", "method": {"name": "r²SCAN+rVV10 without spin–orbit coupling or phonons, as the bare bands' conductivity masses, averaged over each edge's carriers at 300 K", "program": "The DFT code and BoltzTraP2 26.3.1", "known_error": "In our tests against HSE06 with spin–orbit coupling, r²SCAN's mean masses were 8% off for the electrons of 12 semiconductors and 13% off for the holes of nine, which were mostly too light."}, "notes": ["A carrier's mass is the harmonic mean over directions.", "The distance to the next band is the least at one k-point, among the states within 0.1 eV of the edge.", "Spin–orbit coupling on its heavy atoms can change the masses markedly.", "Spin–orbit coupling splits a degenerate valence top, and can make the holes' density-of-states mass lighter.", "Coordinates of k are in the reciprocal axes of the conventional cell.", "The remaining notes are on the crystal's structure and ground state.", "Without spin–orbit coupling, a narrow gap in r²SCAN+rVV10 of a compound of Sb, Te, Hg or Tl can be too wide as well as too narrow."], "structure": {"cell": {"a": 5.057, "c": 26.174}, "sites": [["Na", "6c", 0, 0, 0.2073], ["Na", "6c", 0, 0, 0.4012], ["Hg", "3a", 0, 0, 0], ["As", "6c", 0, 0, 0.0947]], "relaxed_in": "r²SCAN+rVV10", "starting_structure": "a calculated one, made by putting other elements into a structure from the Materials Project or the Crystallography Open Database and relaxing it with the learned potential PET-OMat"}, "values": {"electron_mass_mₑ": 0.22, "electron_masses_by_direction_mₑ": {"in the ab plane": 0.31, "along c": 0.15}, "electron_density_of_states_mass_mₑ": 0.23, "effective_density_of_conduction_states_at_300_K_per_cm3": 2.8e+18, "conduction_bottom_at": "Γ", "distance_to_the_next_conduction_band_eV": 2.11, "hole_mass_mₑ": 1.2, "hole_masses_by_direction_mₑ": {"in the ab plane": 1.1, "along c": 1.5}, "hole_density_of_states_mass_mₑ": 2.9, "effective_density_of_valence_states_at_300_K_per_cm3": 1.3e+20, "valence_top_at": "zone-boundary point k = (0, 0, 1.5)", "distance_to_the_next_valence_band_eV": 0.0}, "ground_state": {"method": "r²SCAN+rVV10", "program": "dft", "energy_above_hull_meV_per_atom": 0, "magnetic_order": "none"}, "notes_on_the_results": {"notes": ["Two bands meet at the valence top, to within 5 meV."]}, "run_times": {"this_property": ["r²SCAN+rVV10 single point with band energies (7 atoms, 108 k-points, bands at 35 k-points): 10 s on 4 vCPUs (Intel Xeon).", "r²SCAN+rVV10 single point with band energies, 5 runs (7 atoms, 108 k-points): from 4 s (bands at 197 k-points) to 7 s (bands at 320 k-points) on 16 vCPUs (AMD EPYC), summing to 30 s.", "BoltzTraP2, band interpolation and Boltzmann transport (7 atoms, 3 bands, 666 irreducible k-points): 15 s on 4 vCPUs (Intel Xeon).", "Together these used 9.7 vCPU-minutes."]}}